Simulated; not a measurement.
{"formula": "CuWO4", "space_group": "P-1", "property": "the elastic constants, and the bulk, shear and Young's moduli", "method": {"name": "small strains, starting from the crystal as relaxed in vdW-DF2", "program": "VASP 6.6.1", "run_in": "vdW-DF2", "as_run": ["VASP strained the relaxed crystal, in vdW-DF2."], "by_quantity": ["bulk modulus: vdW-DF2, Hill's mean"], "in_general": "The cell is strained slightly along each independent direction, its atoms are relaxed, and the elastic constants are read from the stresses, in the ground state's own method and magnetic order. The moduli are Hill's means for a dense polycrystal at 0 K. They say how a perfect crystal gives at first, and nothing of when it yields or breaks. Our DFT code, VASP or ABINIT gives the forces and stresses, and our own scripts fit the constants to them. Outside our DFT code they also relax the atoms, and they correct VASP's stress for its cutoff."}, "notes": ["VASP strained the relaxed crystal, in vdW-DF2."], "caution": "Some of these results are doubtful; see the notes after them.", "structure": {"cell": {"a": 4.881, "b": 5.025, "c": 6.145, "alpha": 87.38, "beta": 80.35, "gamma": 86.02}, "sites": [["Cu", "2i", 0.0073, 0.2502, 0.343], ["W", "2i", 0.4759, 0.2569, 0.8301], ["O", "2i", 0.2325, 0.9014, 0.3776], ["O", "2i", 0.256, 0.4323, 0.655], ["O", "2i", 0.286, 0.9567, 0.9143], ["O", "2i", 0.2894, 0.4308, 0.1203]], "relaxed_in": "vdW-DF2", "starting_structure": "a measured one from the Crystallography Open Database"}, "values": {"bulk_modulus_in_GPa": 86, "shear_modulus_in_GPa": 44, "Young's_modulus_in_GPa": 113}, "notes_on_the_results": {"notes": ["Elastic constants in GPa (atoms relaxed under strains of about 1%, x along a and y in the plane of a and b): C₁₁ = 144, C₁₂ = 80.7, C₁₃ = 78.5, C₂₂ = 223, C₂₃ = 84.1, C₃₃ = 150, C₄₄ = 61.9, C₅₅ = 45.4, C₆₆ = 57.7, C₁₄ = −3.9, C₁₅ = −44.1, C₁₆ = −31.7, C₂₄ = −16.7, C₂₅ = −16.4, C₂₆ = −43.1, C₃₄ = −23.6, C₃₅ = −41.0, C₃₆ = −11.6, C₄₅ = 2.7, C₄₆ = 0.4, C₅₆ = −0.2.", "A polycrystal, by Hill's mean: bulk modulus 85.8 GPa, shear modulus 44.3 GPa, Young's modulus 113 GPa, Poisson's ratio 0.28. The crystal is so anisotropic that the mean is only a rough guide, since Reuss's and Voigt's bounds put the bulk modulus between 60.2 and 111 GPa and the shear modulus between 37.4 and 51.2 GPa."]}, "run_times": {"this_calculation": ["The learned potential PET-OMat, finite-difference Hessian to precondition DFT's relaxation, 13 runs (24 atoms): 9 to 10 s each on 4 vCPUs (AMD EPYC), summing to 2.1 min.", "VASP, vdW-DF2 relaxation in a fixed cell for the elastic constants, 13 runs (24 atoms, 180 k-points, spin-polarised): from 28 min (2 steps) to 66 min (4 steps) on 32 vCPUs, summing to 9.8 h.", "Together these used 313 vCPU-hours."]}}